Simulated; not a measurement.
{"formula": "Ag2ScAlTe4", "space_group": "I-4", "property": "effective masses", "method": {"name": "r²SCAN+rVV10 without spin–orbit coupling or phonons, as the bare bands' conductivity masses, averaged over each edge's carriers at 300 K", "program": "The DFT code and BoltzTraP2 26.3.1", "known_error": "We have no test on bands as narrow as its holes', whose masses depend strongly on the functional, and whose real carriers often hop as small polarons, while in our tests the electrons' masses of 12 semiconductors were 8% off HSE06's."}, "notes": ["A carrier's mass is the harmonic mean over directions.", "The distance to the next band is the least at one k-point, among the states within 0.1 eV of the edge.", "Spin–orbit coupling on its heavy atoms can change the masses markedly.", "Coordinates of k are in the reciprocal axes of the conventional cell.", "The remaining notes are on the crystal's structure and ground state.", "r²SCAN+rVV10 puts Cu's and Ag's filled d levels too high, so such a compound's gap is typically 0.6 to 1.1 eV too narrow, and can close."], "structure": {"cell": {"a": 6.351, "c": 12.629}, "sites": [["Ag", "2a", 0, 0, 0], ["Ag", "2c", 0, 0.5, 0.25], ["Sc", "2b", 0, 0, 0.5], ["Al", "2d", 0, 0.5, 0.75], ["Te", "8g", 0.2386, 0.2623, 0.63]], "relaxed_in": "r²SCAN+rVV10", "starting_structure": "a calculated one from the Alexandria database"}, "values": {"electron_mass_mₑ": 0.88, "electron_masses_by_direction_mₑ": {"in the ab plane": 1.2, "along c": 0.58}, "electron_density_of_states_mass_mₑ": 0.84, "effective_density_of_conduction_states_at_300_K_per_cm3": 1.9e+19, "conduction_bottom_at": "zone-boundary point k = (0, 0, 1)", "distance_to_the_next_conduction_band_eV": 0.38, "hole_mass_mₑ": 3.1, "hole_masses_by_direction_mₑ": {"in the ab plane": 2.9, "along c": 3.8}, "hole_density_of_states_mass_mₑ": 6.7, "effective_density_of_valence_states_at_300_K_per_cm3": 4.3e+20, "valence_top_at": "zone-boundary point k = (0.5, 0.5, 0)", "distance_to_the_next_valence_band_eV": 0.03}, "ground_state": {"method": "r²SCAN+rVV10", "program": "dft", "energy_above_hull_meV_per_atom": 100, "magnetic_order": "none"}, "run_times": {"this_property": ["r²SCAN+rVV10 single point with band energies, 2 runs (8 atoms, 36 k-points): 16 s (bands at 30 k-points) and 19 s (bands at 34 k-points) on 4 vCPUs (AMD EPYC).", "r²SCAN+rVV10 single point with band energies, 4 runs (8 atoms, 36 k-points): from 16 s (bands at 237 k-points) to 20 s (bands at 320 k-points) on 16 vCPUs (AMD EPYC), summing to 72 s.", "BoltzTraP2, band interpolation and Boltzmann transport (8 atoms, 6 bands, 519 irreducible k-points): 13 s on 4 vCPUs (AMD EPYC).", "Together these used 22 vCPU-minutes."]}}